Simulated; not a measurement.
{"material": "amorphous Al₀.₉Be₀.₁O₁.₂₄N₀.₁₄ on GaN", "family": "amorphous insulators on GaN and silicon carbide", "design": {"channel": "GaN", "host": "Al", "guest": "Be", "share": 0.1, "nitrogen": 0.1}, "what": "one periodic stack of amorphous Al₀.₉Be₀.₁O₁.₂₄N₀.₁₄ and GaN(0001), with two interfaces", "formula": "Al51Be6Ga120H18N129O78", "method": "Quenched from the melt with the learned potential PET-MAD, and partly relaxed in r²SCAN with the channel's inner planes held. The barriers use this stack's line-up, HSE06 edges for the channel, and dielectric-dependent PBE0 edges for the vibrating glass. The channel is two mirrored halves, whose backs are capped with hydrogen and face each other across a gap.", "check_against_measurements": {"summary": "Barriers for holes were compared with 18 photoemission values from three groups, mostly of simple oxides on GaN. A change of insulator within one group's values was 0.63 eV off, against 1.03 eV for predicting no change, but among the metal oxides alone it was hardly better than predicting no change. Barriers for electrons failed the same check (1.6 eV off, no better than no change), and oxynitrides, the interface's own dipole and the other properties are unchecked.", "properties": {"barrier for holes": {"bar": "missed, with an error in a change of 0.63 eV, where 0.5 was allowed and predicting no change gives 1.03", "least_change_taken_as_resolved": "0.65 eV"}}, "failed": {"barrier for electrons": "an error in a change of 1.63 eV, against a bar of 0.50 and 1.60 for predicting no change"}}, "known_limit": "Against 12 measured cases on GaN and SiC, ten of this method's conduction edges were within about 0.8 eV, as often high as low. MgO's was about 3 eV too low, and that of an oxide of Al and Ti 1.5 eV too high. So a change in the barrier for electrons between insulators was no better than predicting none.", "caveats": ["By our own rule, a cell is partly crystallised if its cations' strongest Bragg peak is over half a perfect crystal's. Glassy ones have 0.15 to 0.4 of it, and some lie between.", "The hybrid's gaps of these glasses can miss those of real films by about 2 eV either way. Silica's is 9.9 eV against a measured 8.9 (Afanas'ev and Stesmans, 2000), and MgO's barriers on GaN are 2.3 eV for holes and 0.1 for electrons, against a measured 1.2 and 2.8 (Supardan and colleagues, 2019)."], "against_photoemission": "This very pair wasn't compared. In the check's Al₂O₃ on GaN, the insulator's conduction edge over the channel's valence edge is 0.13 eV above the median of 3 series of measurements (whose values span 0.8 eV), and the barrier for holes is within 0.1 eV of the median of 2 series of measurements (whose values span 0.8 eV). Nitrogen moves the valence edge, and this design may miss by another amount.", "quench_ps": 13.8, "partly_crystallised": false, "strongest_bragg_peak_of_the_cations": 0.164, "barriers_ev": {"electrons": 2.915, "holes": 0.455}, "r2scan_gap_at_one_k_point_ev": 0.537, "largest_force_left_ev_angstrom": 0.1, "structure_from_learned_potential": {"lattice_angstrom": [[9.567, 5.524, 0.0], [-9.567, 5.524, 0.0], [0.0, 0.0, 45.634]], "sites_fractional": [["Ga", 0.0006, 0.5068, 0.6144], ["Ga", 0.1667, 0.8402, 0.6119], ["Ga", 0.9953, 0.0075, 0.6159], ["Ga", 0.1689, 0.3392, 0.6146], ["Ga", 0.3264, 0.6665, 0.6143], ["Ga", 0.3339, 0.1721, 0.6136], ["Ga", 0.4979, 0.5062, 0.6154], ["Ga", 0.6603, 0.8361, 0.6129], ["Ga", 0.4981, 0.0042, 0.6118], ["Ga", 0.6648, 0.3359, 0.6138], ["Ga", 0.8258, 0.6667, 0.614], ["Ga", 0.833, 0.172, 0.613], ["N", 0.1646, 0.6714, 0.5996], ["N", 0.3335, 0.007, 0.5992], ["N", 0.1666, 0.1708, 0.601], ["N", 0.3319, 0.504, 0.6003], ["N", 0.492, 0.8344, 0.6003], ["N", 0.5002, 0.3396, 0.6005], ["N", 0.6635, 0.6703, 0.5999], ["N", 0.8274, 0.0027, 0.6001], ["N", 0.6661, 0.1704, 0.6], ["N", 0.8316, 0.5019, 0.6007], ["N", 0.9953, 0.8376, 0.6023], ["N", 0.0014, 0.3393, 0.601], ["Ga", 0.1667, 0.6668, 0.5573], ["Ga", 0.3336, 0.0013, 0.5568], ["Ga", 0.1667, 0.1672, 0.558], ["Ga", 0.3335, 0.5003, 0.5577], ["Ga", 0.4987, 0.8328, 0.5574], ["Ga", 0.5001, 0.3344, 0.5578], ["Ga", 0.6659, 0.6665, 0.5575], ["Ga", 0.8328, 0.0001, 0.5575], ["Ga", 0.667, 0.1675, 0.5572], ["Ga", 0.8333, 0.5002, 0.5578], ["Ga", 0.9988, 0.8341, 0.5582], ["Ga", 0.0008, 0.3345, 0.5578], ["N", 0.0, 0.5, 0.5439], ["N", 0.1667, 0.8333, 0.5439], ["N", 0.0, 0.0, 0.5439], ["N", 0.1667, 0.3333, 0.5439], ["N", 0.3333, 0.6667, 0.5439], ["N", 0.3333, 0.1667, 0.5439], ["N", 0.5, 0.5, 0.5439], ["N", 0.6667, 0.8333, 0.5439], ["N", 0.5, 0.0, 0.5439], ["N", 0.6667, 0.3333, 0.5439], ["N", 0.8333, 0.6667, 0.5439], ["N", 0.8333, 0.1667, 0.5439], ["Ga", 0.0, 0.5, 0.501], ["Ga", 0.1667, 0.8333, 0.501], ["Ga", 0.0, 0.0, 0.501], ["Ga", 0.1667, 0.3333, 0.501], ["Ga", 0.3333, 0.6667, 0.501], ["Ga", 0.3333, 0.1667, 0.501], ["Ga", 0.5, 0.5, 0.501], ["Ga", 0.6667, 0.8333, 0.501], ["Ga", 0.5, 0.0, 0.501], ["Ga", 0.6667, 0.3333, 0.501], ["Ga", 0.8333, 0.6667, 0.501], ["Ga", 0.8333, 0.1667, 0.501], ["N", 0.1667, 0.6667, 0.487], ["N", 0.3333, 1.0, 0.487], ["N", 0.1667, 0.1667, 0.487], ["N", 0.3333, 0.5, 0.487], ["N", 0.5, 0.8333, 0.487], ["N", 0.5, 0.3333, 0.487], ["N", 0.6667, 0.6667, 0.487], ["N", 0.8333, 1.0, 0.487], ["N", 0.6667, 0.1667, 0.487], ["N", 0.8333, 0.5, 0.487], ["N", 0.0, 0.8333, 0.487], ["N", 1.0, 0.3333, 0.487], ["Ga", 0.1667, 0.6667, 0.4441], ["Ga", 0.3333, 1.0, 0.4441], ["Ga", 0.1667, 0.1667, 0.4441], ["Ga", 0.3333, 0.5, 0.4441], ["Ga", 0.5, 0.8333, 0.4441], ["Ga", 0.5, 0.3333, 0.4441], ["Ga", 0.6667, 0.6667, 0.4441], ["Ga", 0.8333, 1.0, 0.4441], ["Ga", 0.6667, 0.1667, 0.4441], ["Ga", 0.8333, 0.5, 0.4441], ["Ga", 0.0, 0.8333, 0.4441], ["Ga", 1.0, 0.3333, 0.4441], ["N", 0.0, 0.5, 0.4301], ["N", 0.1667, 0.8333, 0.4301], ["N", 0.0, 0.0, 0.4301], ["N", 0.1667, 0.3333, 0.4301], ["N", 0.3333, 0.6667, 0.4301], ["N", 0.3333, 0.1667, 0.4301], ["N", 0.5, 0.5, 0.4301], ["N", 0.6667, 0.8333, 0.4301], ["N", 0.5, 0.0, 0.4301], ["N", 0.6667, 0.3333, 0.4301], ["N", 0.8333, 0.6667, 0.4301], ["N", 0.8333, 0.1667, 0.4301], ["Ga", 0.0, 0.5, 0.3872], ["Ga", 0.1667, 0.8333, 0.3872], ["Ga", 0.0, 0.0, 0.3872], ["Ga", 0.1667, 0.3333, 0.3872], ["Ga", 0.3333, 0.6667, 0.3872], ["Ga", 0.3333, 0.1667, 0.3872], ["Ga", 0.5, 0.5, 0.3872], ["Ga", 0.6667, 0.8333, 0.3872], ["Ga", 0.5, 0.0, 0.3872], ["Ga", 0.6667, 0.3333, 0.3872], ["Ga", 0.8333, 0.6667, 0.3872], ["Ga", 0.8333, 0.1667, 0.3872], ["N", 0.1667, 0.6667, 0.3732], ["N", 0.3333, 1.0, 0.3732], ["N", 0.1667, 0.1667, 0.3732], ["N", 0.3333, 0.5, 0.3732], ["N", 0.5, 0.8333, 0.3732], ["N", 0.5, 0.3333, 0.3732], ["N", 0.6667, 0.6667, 0.3732], ["N", 0.8333, 1.0, 0.3732], ["N", 0.6667, 0.1667, 0.3732], ["N", 0.8333, 0.5, 0.3732], ["N", 0.0, 0.8333, 0.3732], ["N", 1.0, 0.3333, 0.3732], ["H", 0.3333, 1.0, 0.3508], ["H", 0.1667, 0.1667, 0.3508], ["H", 0.3333, 0.5, 0.3508], ["H", 0.5, 0.8333, 0.3508], ["H", 0.6667, 0.6667, 0.3508], ["H", 0.6667, 0.1667, 0.3508], ["H", 0.8333, 0.5, 0.3508], ["H", 0.0, 0.8333, 0.3508], ["H", 1.0, 0.3333, 0.3508], ["Ga", 0.0095, 0.5019, 0.0008], ["Ga", 0.1762, 0.8378, 0.0005], ["Ga", 0.0013, 0.9948, 0.0014], ["Ga", 0.1662, 0.331, 0.9996], ["Ga", 0.3373, 0.666, 0.0015], ["Ga", 0.34, 0.1716, 0.0013], ["Ga", 0.5017, 0.4985, 0.0016], ["Ga", 0.6698, 0.8329, 0.0], ["Ga", 0.505, 0.0033, 0.9991], ["Ga", 0.6776, 0.3292, 0.9993], ["Ga", 0.8379, 0.6637, 0.0003], ["Ga", 0.8373, 0.1602, 0.0003], ["N", 0.1735, 0.6694, 0.0148], ["N", 0.3407, 0.0044, 0.0144], ["N", 0.1686, 0.1642, 0.0139], ["N", 0.3336, 0.4978, 0.0148], ["N", 0.5037, 0.8358, 0.0134], ["N", 0.5118, 0.336, 0.0137], ["N", 0.6712, 0.6659, 0.0136], ["N", 0.8362, 0.9955, 0.0151], ["N", 0.6713, 0.1635, 0.0142], ["N", 0.8383, 0.498, 0.0138], ["N", 0.0049, 0.8297, 0.0146], ["N", 0.9989, 0.3308, 0.0141], ["Ga", 0.1674, 0.6672, 0.0573], ["Ga", 0.3345, 0.0004, 0.0571], ["Ga", 0.1667, 0.1665, 0.0569], ["Ga", 0.3328, 0.4995, 0.0573], ["Ga", 0.5007, 0.8343, 0.0567], ["Ga", 0.5022, 0.3338, 0.057], ["Ga", 0.6677, 0.667, 0.0568], ["Ga", 0.8336, 0.9995, 0.0574], ["Ga", 0.6671, 0.1662, 0.0569], ["Ga", 0.8338, 0.4995, 0.0568], ["Ga", 0.0007, 0.8327, 0.0572], ["Ga", 0.9996, 0.3328, 0.0569], ["N", 0.0, 0.5, 0.0709], ["N", 0.1667, 0.8333, 0.0709], ["N", 0.0, 0.0, 0.0709], ["N", 0.1667, 0.3333, 0.0709], ["N", 0.3333, 0.6667, 0.0709], ["N", 0.3333, 0.1667, 0.0709], ["N", 0.5, 0.5, 0.0709], ["N", 0.6667, 0.8333, 0.0709], ["N", 0.5, 0.0, 0.0709], ["N", 0.6667, 0.3333, 0.0709], ["N", 0.8333, 0.6667, 0.0709], ["N", 0.8333, 0.1667, 0.0709], ["Ga", 0.0, 0.5, 0.1138], ["Ga", 0.1667, 0.8333, 0.1138], ["Ga", 0.0, 0.0, 0.1138], ["Ga", 0.1667, 0.3333, 0.1138], ["Ga", 0.3333, 0.6667, 0.1138], ["Ga", 0.3333, 0.1667, 0.1138], ["Ga", 0.5, 0.5, 0.1138], ["Ga", 0.6667, 0.8333, 0.1138], ["Ga", 0.5, 0.0, 0.1138], ["Ga", 0.6667, 0.3333, 0.1138], ["Ga", 0.8333, 0.6667, 0.1138], ["Ga", 0.8333, 0.1667, 0.1138], ["N", 0.1667, 0.6667, 0.1279], ["N", 0.3333, 1.0, 0.1279], ["N", 0.1667, 0.1667, 0.1279], ["N", 0.3333, 0.5, 0.1279], ["N", 0.5, 0.8333, 0.1279], ["N", 0.5, 0.3333, 0.1279], ["N", 0.6667, 0.6667, 0.1279], ["N", 0.8333, 1.0, 0.1279], ["N", 0.6667, 0.1667, 0.1279], ["N", 0.8333, 0.5, 0.1279], ["N", 0.0, 0.8333, 0.1279], ["N", 1.0, 0.3333, 0.1279], ["Ga", 0.1667, 0.6667, 0.1707], ["Ga", 0.3333, 1.0, 0.1707], ["Ga", 0.1667, 0.1667, 0.1707], ["Ga", 0.3333, 0.5, 0.1707], ["Ga", 0.5, 0.8333, 0.1707], ["Ga", 0.5, 0.3333, 0.1707], ["Ga", 0.6667, 0.6667, 0.1707], ["Ga", 0.8333, 1.0, 0.1707], ["Ga", 0.6667, 0.1667, 0.1707], ["Ga", 0.8333, 0.5, 0.1707], ["Ga", 0.0, 0.8333, 0.1707], ["Ga", 1.0, 0.3333, 0.1707], ["N", 0.0, 0.5, 0.1848], ["N", 0.1667, 0.8333, 0.1848], ["N", 0.0, 0.0, 0.1848], ["N", 0.1667, 0.3333, 0.1848], ["N", 0.3333, 0.6667, 0.1848], ["N", 0.3333, 0.1667, 0.1848], ["N", 0.5, 0.5, 0.1848], ["N", 0.6667, 0.8333, 0.1848], ["N", 0.5, 0.0, 0.1848], ["N", 0.6667, 0.3333, 0.1848], ["N", 0.8333, 0.6667, 0.1848], ["N", 0.8333, 0.1667, 0.1848], ["Ga", 0.0, 0.5, 0.2277], ["Ga", 0.1667, 0.8333, 0.2277], ["Ga", 0.0, 0.0, 0.2277], ["Ga", 0.1667, 0.3333, 0.2277], ["Ga", 0.3333, 0.6667, 0.2277], ["Ga", 0.3333, 0.1667, 0.2277], ["Ga", 0.5, 0.5, 0.2277], ["Ga", 0.6667, 0.8333, 0.2277], ["Ga", 0.5, 0.0, 0.2277], ["Ga", 0.6667, 0.3333, 0.2277], ["Ga", 0.8333, 0.6667, 0.2277], ["Ga", 0.8333, 0.1667, 0.2277], ["N", 0.1667, 0.6667, 0.2417], ["N", 0.3333, 1.0, 0.2417], ["N", 0.1667, 0.1667, 0.2417], ["N", 0.3333, 0.5, 0.2417], ["N", 0.5, 0.8333, 0.2417], ["N", 0.5, 0.3333, 0.2417], ["N", 0.6667, 0.6667, 0.2417], ["N", 0.8333, 1.0, 0.2417], ["N", 0.6667, 0.1667, 0.2417], ["N", 0.8333, 0.5, 0.2417], ["N", 0.0, 0.8333, 0.2417], ["N", 1.0, 0.3333, 0.2417], ["H", 0.3333, 1.0, 0.264], ["H", 0.1667, 0.1667, 0.264], ["H", 0.3333, 0.5, 0.264], ["H", 0.5, 0.8333, 0.264], ["H", 0.6667, 0.6667, 0.264], ["H", 0.6667, 0.1667, 0.264], ["H", 0.8333, 0.5, 0.264], ["H", 0.0, 0.8333, 0.264], ["H", 1.0, 0.3333, 0.264], ["O", 0.7875, 0.638, 0.7496], ["O", 0.8772, 0.5756, 0.8242], ["N", 0.4874, 0.498, 0.6571], ["Al", 0.2197, 0.0552, 0.7268], ["Al", 0.6529, 0.6825, 0.6731], ["O", 0.7357, 0.1103, 0.9068], ["Be", 0.6078, 0.2926, 0.7771], ["O", 0.697, 0.6155, 0.8041], ["O", 0.7453, 0.0976, 0.7585], ["Al", 0.8515, 0.6283, 0.787], ["O", 0.9822, 0.0509, 0.6534], ["O", 0.0115, 0.5586, 0.6538], ["O", 0.4683, 0.8572, 0.7987], ["O", 0.2337, 0.2202, 0.7364], ["O", 0.8973, 0.8311, 0.8541], ["O", 0.4141, 0.081, 0.8433], ["O", 0.7136, 0.8992, 0.8009], ["Al", 0.2947, 0.5384, 0.8314], ["Al", 0.8269, 0.1218, 0.8293], ["Be", 0.9849, 0.4573, 0.8936], ["Al", 0.618, 0.9696, 0.8814], ["Al", 0.9238, 0.6144, 0.7312], ["O", 0.192, 0.8455, 0.8672], ["O", 0.513, 0.0465, 0.9577], ["O", 0.1817, 0.3607, 0.8445], ["O", 0.7966, 0.0968, 0.9613], ["Al", 0.3297, 0.5079, 0.6739], ["N", 0.344, 0.7128, 0.8486], ["Al", 0.5984, 0.3951, 0.8794], ["Al", 0.2953, 0.1817, 0.889], ["Al", 0.5151, 0.5333, 0.7949], ["Al", 0.0091, 0.8219, 0.9472], ["O", 0.966, 0.0965, 0.9168], ["Al", 0.7414, 0.7649, 0.7388], ["N", 0.8011, 0.7984, 0.6999], ["Al", 0.2366, 0.9678, 0.839], ["Al", 0.4033, 0.2373, 0.8249], ["O", 0.5194, 0.3772, 0.7056], ["Be", 0.1087, 0.7819, 0.8946], ["Al", 0.6462, 0.0713, 0.7268], ["Be", 0.9016, 0.1735, 0.8963], ["O", 0.7938, 0.8495, 0.9089], ["O", 0.5007, 0.6273, 0.9102], ["Al", 0.301, 0.7589, 0.8135], ["Al", 0.1951, 0.6887, 0.9459], ["Al", 0.1059, 0.822, 0.7789], ["O", 0.6749, 0.5788, 0.87], ["Al", 0.4169, 0.633, 0.734], ["O", 0.6497, 0.3154, 0.6552], ["O", 0.6523, 0.8139, 0.9592], ["O", 0.2761, 0.2928, 0.9151], ["O", 0.1767, 0.6935, 0.9078], ["Al", 0.8649, 0.4959, 0.9443], ["O", 0.3478, 0.0449, 0.7065], ["O", 0.2158, 0.1055, 0.8222], ["Al", 0.1239, 0.3087, 0.7301], ["Al", 0.493, 0.6623, 0.9457], ["O", 0.7838, 0.6327, 0.6543], ["O", 0.3988, 0.3656, 0.8039], ["O", 0.8677, 0.6519, 0.9593], ["Al", 0.351, 0.0104, 0.6697], ["Al", 0.859, 0.2796, 0.7721], ["O", 0.6586, 0.9959, 0.6937], ["O", 0.9663, 0.0947, 0.8121], ["O", 0.1631, 0.3509, 0.6562], ["O", 0.4553, 0.5164, 0.7553], ["O", 0.0001, 0.4523, 0.86], ["O", 0.0347, 0.3435, 0.9027], ["O", 0.2124, 0.5822, 0.8004], ["Al", 0.7921, 0.6637, 0.8405], ["Al", 0.5139, 0.8384, 0.6791], ["O", 0.0355, 0.5421, 0.9604], ["O", 0.6185, 0.8038, 0.6521], ["O", 0.6331, 0.8223, 0.8654], ["O", 0.2156, 0.9232, 0.7505], ["O", 0.955, 0.9376, 0.9621], ["Al", 0.4133, 0.3556, 0.7385], ["O", 0.0225, 0.8363, 0.9093], ["O", 0.3445, 0.823, 0.6927], ["Al", 0.5542, 0.8219, 0.8306], ["N", 0.1909, 0.8537, 0.9584], ["O", 0.2727, 0.4541, 0.7114], ["O", 0.2839, 0.6824, 0.7434], ["O", 0.511, 0.2864, 0.753], ["O", 0.5108, 0.0198, 0.6539], ["Be", 0.0515, 0.3438, 0.8639], ["O", 0.7417, 0.3244, 0.9594], ["Al", 0.1292, 0.5539, 0.7659], ["O", 0.8852, 0.4924, 0.9078], ["O", 0.4752, 0.4999, 0.9615], ["Al", 0.6487, 0.7086, 0.8893], ["Al", 0.1059, 0.1679, 0.8388], ["Al", 0.8839, 0.5751, 0.6749], ["Al", 0.599, 0.1659, 0.8359], ["Al", 0.8575, 0.4137, 0.8372], ["O", 0.1361, 0.3187, 0.9615], ["O", 0.2124, 0.8624, 0.6514], ["N", 0.6442, 0.0319, 0.8435], ["O", 0.3656, 0.1895, 0.9612], ["O", 0.5905, 0.7758, 0.7486], ["O", 0.4955, 0.9548, 0.7449], ["N", 0.0368, 0.3703, 0.7542], ["O", 0.988, 0.1767, 0.7058], ["Al", 0.3492, 0.0313, 0.9435], ["Al", 0.6525, 0.3488, 0.7258], ["O", 0.2941, 0.64, 0.6554], ["O", 0.3271, 0.0681, 0.9086], ["N", 0.0143, 0.6366, 0.7663], ["O", 0.9565, 0.8272, 0.7911], ["O", 0.4242, 0.3006, 0.8634], ["Al", 0.1116, 0.2686, 0.9261], ["Al", 0.8243, 0.9599, 0.9409], ["Be", 0.9724, 0.8245, 0.697], ["O", 0.4883, 0.6768, 0.6964], ["O", 0.9377, 0.174, 0.8618], ["O", 0.2104, 0.8501, 0.8092], ["O", 0.0656, 0.9768, 0.7069], ["Al", 0.5032, 0.3421, 0.668], ["Al", 0.9982, 0.2032, 0.6674], ["Al", 0.675, 0.1624, 0.6709], ["O", 0.7502, 0.3532, 0.7597], ["O", 0.1222, 0.0839, 0.8727], ["Al", 0.3143, 0.788, 0.8804], ["O", 0.6916, 0.3292, 0.8581], ["O", 0.4619, 0.8986, 0.9], ["O", 0.4735, 0.6296, 0.8183], ["O", 0.5638, 0.3707, 0.9166], ["Al", 0.6883, 0.1493, 0.9423], ["O", 0.8411, 0.2054, 0.6544], ["Al", 0.1735, 0.709, 0.6729], ["Al", 0.915, 0.991, 0.7123], ["Al", 0.427, 0.349, 0.9382], ["O", 0.5582, 0.2486, 0.8071], ["Al", 0.9592, 0.9287, 0.887], ["O", 0.8747, 0.9416, 0.7505], ["Al", 0.8862, 0.943, 0.7904], ["Al", 0.6025, 0.9152, 0.7725], ["N", 0.8314, 0.2738, 0.8118], ["O", 0.8038, 0.4796, 0.7068], ["Al", 0.3271, 0.8676, 0.7308], ["N", 0.029, 0.7138, 0.6978], ["O", 0.3655, 0.1721, 0.6545], ["O", 0.3423, 0.6747, 0.9595], ["O", 0.6537, 0.2093, 0.7069]]}, "structure_after_r2scan": {"lattice_angstrom": [[9.567, 5.524, 0.0], [-9.567, 5.524, 0.0], [0.0, 0.0, 45.634]], "sites_fractional": [["Ga", 0.9995, 0.5055, 0.6147], ["Ga", 0.1658, 0.8383, 0.6124], ["Ga", 0.9949, 0.0058, 0.616], ["Ga", 0.1673, 0.3374, 0.6152], ["Ga", 0.3254, 0.6646, 0.6149], ["Ga", 0.3329, 0.1706, 0.6139], ["Ga", 0.4969, 0.504, 0.616], ["Ga", 0.659, 0.8339, 0.6137], ["Ga", 0.4967, 0.0025, 0.6125], ["Ga", 0.6636, 0.3338, 0.6146], ["Ga", 0.8249, 0.6646, 0.6146], ["Ga", 0.8316, 0.1702, 0.6137], ["N", 0.164, 0.67, 0.5998], ["N", 0.3325, 0.0053, 0.5993], ["N", 0.166, 0.1699, 0.601], ["N", 0.3307, 0.5022, 0.6005], ["N", 0.4912, 0.8331, 0.6005], ["N", 0.4996, 0.3378, 0.6006], ["N", 0.6627, 0.6689, 0.6002], ["N", 0.826, 0.001, 0.6004], ["N", 0.6651, 0.1687, 0.6002], ["N", 0.8303, 0.5, 0.6008], ["N", 0.9945, 0.8359, 0.6023], ["N", 0.9999, 0.3377, 0.6012], ["Ga", 0.1667, 0.6667, 0.5576], ["Ga", 0.3335, 0.0012, 0.5571], ["Ga", 0.1668, 0.1673, 0.5583], ["Ga", 0.3333, 0.5001, 0.5581], ["Ga", 0.4985, 0.8327, 0.5578], ["Ga", 0.5002, 0.3344, 0.5581], ["Ga", 0.6658, 0.6664, 0.5579], ["Ga", 0.8323, 0.9999, 0.5579], ["Ga", 0.6669, 0.1674, 0.5576], ["Ga", 0.833, 0.4999, 0.5581], ["Ga", 0.9986, 0.8338, 0.5586], ["Ga", 0.0006, 0.3343, 0.5582], ["N", 0.0, 0.5, 0.5439], ["N", 0.1667, 0.8333, 0.5439], ["N", 0.0, 0.0, 0.5439], ["N", 0.1667, 0.3333, 0.5439], ["N", 0.3333, 0.6667, 0.5439], ["N", 0.3333, 0.1667, 0.5439], ["N", 0.5, 0.5, 0.5439], ["N", 0.6667, 0.8333, 0.5439], ["N", 0.5, 0.0, 0.5439], ["N", 0.6667, 0.3333, 0.5439], ["N", 0.8333, 0.6667, 0.5439], ["N", 0.8333, 0.1667, 0.5439], ["Ga", 0.0, 0.5, 0.501], ["Ga", 0.1667, 0.8333, 0.501], ["Ga", 0.0, 0.0, 0.501], ["Ga", 0.1667, 0.3333, 0.501], ["Ga", 0.3333, 0.6667, 0.501], ["Ga", 0.3333, 0.1667, 0.501], ["Ga", 0.5, 0.5, 0.501], ["Ga", 0.6667, 0.8333, 0.501], ["Ga", 0.5, 0.0, 0.501], ["Ga", 0.6667, 0.3333, 0.501], ["Ga", 0.8333, 0.6667, 0.501], ["Ga", 0.8333, 0.1667, 0.501], ["N", 0.1667, 0.6667, 0.487], ["N", 0.3333, 1.0, 0.487], ["N", 0.1667, 0.1667, 0.487], ["N", 0.3333, 0.5, 0.487], ["N", 0.5, 0.8333, 0.487], ["N", 0.5, 0.3333, 0.487], ["N", 0.6667, 0.6667, 0.487], ["N", 0.8333, 1.0, 0.487], ["N", 0.6667, 0.1667, 0.487], ["N", 0.8333, 0.5, 0.487], ["N", 0.0, 0.8333, 0.487], ["N", 1.0, 0.3333, 0.487], ["Ga", 0.1667, 0.6667, 0.4441], ["Ga", 0.3333, 1.0, 0.4441], ["Ga", 0.1667, 0.1667, 0.4441], ["Ga", 0.3333, 0.5, 0.4441], ["Ga", 0.5, 0.8333, 0.4441], ["Ga", 0.5, 0.3333, 0.4441], ["Ga", 0.6667, 0.6667, 0.4441], ["Ga", 0.8333, 1.0, 0.4441], ["Ga", 0.6667, 0.1667, 0.4441], ["Ga", 0.8333, 0.5, 0.4441], ["Ga", 0.0, 0.8333, 0.4441], ["Ga", 1.0, 0.3333, 0.4441], ["N", 0.0, 0.5, 0.4301], ["N", 0.1667, 0.8333, 0.4301], ["N", 0.0, 0.0, 0.4301], ["N", 0.1667, 0.3333, 0.4301], ["N", 0.3333, 0.6667, 0.4301], ["N", 0.3333, 0.1667, 0.4301], ["N", 0.5, 0.5, 0.4301], ["N", 0.6667, 0.8333, 0.4301], ["N", 0.5, 0.0, 0.4301], ["N", 0.6667, 0.3333, 0.4301], ["N", 0.8333, 0.6667, 0.4301], ["N", 0.8333, 0.1667, 0.4301], ["Ga", 0.0, 0.5, 0.3872], ["Ga", 0.1667, 0.8333, 0.3872], ["Ga", 0.0, 0.0, 0.3872], ["Ga", 0.1667, 0.3333, 0.3872], ["Ga", 0.3333, 0.6667, 0.3872], ["Ga", 0.3333, 0.1667, 0.3872], ["Ga", 0.5, 0.5, 0.3872], ["Ga", 0.6667, 0.8333, 0.3872], ["Ga", 0.5, 0.0, 0.3872], ["Ga", 0.6667, 0.3333, 0.3872], ["Ga", 0.8333, 0.6667, 0.3872], ["Ga", 0.8333, 0.1667, 0.3872], ["N", 0.1667, 0.6667, 0.3732], ["N", 0.3333, 1.0, 0.3732], ["N", 0.1667, 0.1667, 0.3732], ["N", 0.3333, 0.5, 0.3732], ["N", 0.5, 0.8333, 0.3732], ["N", 0.5, 0.3333, 0.3732], ["N", 0.6667, 0.6667, 0.3732], ["N", 0.8333, 1.0, 0.3732], ["N", 0.6667, 0.1667, 0.3732], ["N", 0.8333, 0.5, 0.3732], ["N", 0.0, 0.8333, 0.3732], ["N", 1.0, 0.3333, 0.3732], ["H", 0.3333, 1.0, 0.3508], ["H", 0.1667, 0.1667, 0.3508], ["H", 0.3333, 0.5, 0.3508], ["H", 0.5, 0.8333, 0.3508], ["H", 0.6667, 0.6667, 0.3508], ["H", 0.6667, 0.1667, 0.3508], ["H", 0.8333, 0.5, 0.3508], ["H", 0.0, 0.8333, 0.3508], ["H", 1.0, 0.3333, 0.3508], ["Ga", 0.0085, 0.5007, 0.0008], ["Ga", 0.1751, 0.8367, 0.0004], ["Ga", 0.0, 0.9935, 0.0012], ["Ga", 0.1656, 0.3302, 0.9996], ["Ga", 0.3366, 0.6649, 0.0014], ["Ga", 0.3391, 0.1704, 0.0011], ["Ga", 0.5007, 0.497, 0.0014], ["Ga", 0.6691, 0.8321, 0.9998], ["Ga", 0.5041, 0.0026, 0.9991], ["Ga", 0.677, 0.3282, 0.9993], ["Ga", 0.8369, 0.6624, 0.0003], ["Ga", 0.8361, 0.1591, 0.0001], ["N", 0.173, 0.6684, 0.0149], ["N", 0.3401, 0.0035, 0.0145], ["N", 0.1678, 0.163, 0.0139], ["N", 0.3333, 0.4972, 0.0149], ["N", 0.5031, 0.8351, 0.0135], ["N", 0.511, 0.3349, 0.0137], ["N", 0.6702, 0.6648, 0.0136], ["N", 0.8355, 0.9945, 0.0151], ["N", 0.6705, 0.1626, 0.0144], ["N", 0.8378, 0.497, 0.014], ["N", 0.0039, 0.8287, 0.0147], ["N", 0.9981, 0.3298, 0.0142], ["Ga", 0.1674, 0.6671, 0.0572], ["Ga", 0.3345, 0.0004, 0.0569], ["Ga", 0.1665, 0.1662, 0.0567], ["Ga", 0.3326, 0.4994, 0.0572], ["Ga", 0.5006, 0.8344, 0.0566], ["Ga", 0.5022, 0.3338, 0.0567], ["Ga", 0.6676, 0.6669, 0.0566], ["Ga", 0.8335, 0.9994, 0.0572], ["Ga", 0.667, 0.1661, 0.0568], ["Ga", 0.8336, 0.4994, 0.0567], ["Ga", 0.0005, 0.8327, 0.057], ["Ga", 0.9993, 0.3327, 0.0567], ["N", 0.0, 0.5, 0.0709], ["N", 0.1667, 0.8333, 0.0709], ["N", 0.0, 0.0, 0.0709], ["N", 0.1667, 0.3333, 0.0709], ["N", 0.3333, 0.6667, 0.0709], ["N", 0.3333, 0.1667, 0.0709], ["N", 0.5, 0.5, 0.0709], ["N", 0.6667, 0.8333, 0.0709], ["N", 0.5, 0.0, 0.0709], ["N", 0.6667, 0.3333, 0.0709], ["N", 0.8333, 0.6667, 0.0709], ["N", 0.8333, 0.1667, 0.0709], ["Ga", 0.0, 0.5, 0.1138], ["Ga", 0.1667, 0.8333, 0.1138], ["Ga", 0.0, 0.0, 0.1138], ["Ga", 0.1667, 0.3333, 0.1138], ["Ga", 0.3333, 0.6667, 0.1138], ["Ga", 0.3333, 0.1667, 0.1138], ["Ga", 0.5, 0.5, 0.1138], ["Ga", 0.6667, 0.8333, 0.1138], ["Ga", 0.5, 0.0, 0.1138], ["Ga", 0.6667, 0.3333, 0.1138], ["Ga", 0.8333, 0.6667, 0.1138], ["Ga", 0.8333, 0.1667, 0.1138], ["N", 0.1667, 0.6667, 0.1279], ["N", 0.3333, 1.0, 0.1279], ["N", 0.1667, 0.1667, 0.1279], ["N", 0.3333, 0.5, 0.1279], ["N", 0.5, 0.8333, 0.1279], ["N", 0.5, 0.3333, 0.1279], ["N", 0.6667, 0.6667, 0.1279], ["N", 0.8333, 1.0, 0.1279], ["N", 0.6667, 0.1667, 0.1279], ["N", 0.8333, 0.5, 0.1279], ["N", 0.0, 0.8333, 0.1279], ["N", 1.0, 0.3333, 0.1279], ["Ga", 0.1667, 0.6667, 0.1707], ["Ga", 0.3333, 1.0, 0.1707], ["Ga", 0.1667, 0.1667, 0.1707], ["Ga", 0.3333, 0.5, 0.1707], ["Ga", 0.5, 0.8333, 0.1707], ["Ga", 0.5, 0.3333, 0.1707], ["Ga", 0.6667, 0.6667, 0.1707], ["Ga", 0.8333, 1.0, 0.1707], ["Ga", 0.6667, 0.1667, 0.1707], ["Ga", 0.8333, 0.5, 0.1707], ["Ga", 0.0, 0.8333, 0.1707], ["Ga", 1.0, 0.3333, 0.1707], ["N", 0.0, 0.5, 0.1848], ["N", 0.1667, 0.8333, 0.1848], ["N", 0.0, 0.0, 0.1848], ["N", 0.1667, 0.3333, 0.1848], ["N", 0.3333, 0.6667, 0.1848], ["N", 0.3333, 0.1667, 0.1848], ["N", 0.5, 0.5, 0.1848], ["N", 0.6667, 0.8333, 0.1848], ["N", 0.5, 0.0, 0.1848], ["N", 0.6667, 0.3333, 0.1848], ["N", 0.8333, 0.6667, 0.1848], ["N", 0.8333, 0.1667, 0.1848], ["Ga", 0.0, 0.5, 0.2277], ["Ga", 0.1667, 0.8333, 0.2277], ["Ga", 0.0, 0.0, 0.2277], ["Ga", 0.1667, 0.3333, 0.2277], ["Ga", 0.3333, 0.6667, 0.2277], ["Ga", 0.3333, 0.1667, 0.2277], ["Ga", 0.5, 0.5, 0.2277], ["Ga", 0.6667, 0.8333, 0.2277], ["Ga", 0.5, 0.0, 0.2277], ["Ga", 0.6667, 0.3333, 0.2277], ["Ga", 0.8333, 0.6667, 0.2277], ["Ga", 0.8333, 0.1667, 0.2277], ["N", 0.1667, 0.6667, 0.2417], ["N", 0.3333, 1.0, 0.2417], ["N", 0.1667, 0.1667, 0.2417], ["N", 0.3333, 0.5, 0.2417], ["N", 0.5, 0.8333, 0.2417], ["N", 0.5, 0.3333, 0.2417], ["N", 0.6667, 0.6667, 0.2417], ["N", 0.8333, 1.0, 0.2417], ["N", 0.6667, 0.1667, 0.2417], ["N", 0.8333, 0.5, 0.2417], ["N", 0.0, 0.8333, 0.2417], ["N", 1.0, 0.3333, 0.2417], ["H", 0.3333, 1.0, 0.264], ["H", 0.1667, 0.1667, 0.264], ["H", 0.3333, 0.5, 0.264], ["H", 0.5, 0.8333, 0.264], ["H", 0.6667, 0.6667, 0.264], ["H", 0.6667, 0.1667, 0.264], ["H", 0.8333, 0.5, 0.264], ["H", 0.0, 0.8333, 0.264], ["H", 1.0, 0.3333, 0.264], ["O", 0.7808, 0.6286, 0.7499], ["O", 0.87, 0.5661, 0.8246], ["N", 0.4848, 0.4935, 0.6575], ["Al", 0.2139, 0.0471, 0.7274], ["Al", 0.649, 0.6779, 0.6739], ["O", 0.7304, 0.1042, 0.9071], ["Be", 0.6022, 0.2823, 0.7778], ["O", 0.6885, 0.6028, 0.8043], ["O", 0.7374, 0.0885, 0.7592], ["Al", 0.8441, 0.6164, 0.7872], ["O", 0.9824, 0.0477, 0.6534], ["O", 0.0091, 0.5559, 0.654], ["O", 0.4603, 0.8455, 0.799], ["O", 0.2273, 0.2124, 0.737], ["O", 0.889, 0.8202, 0.854], ["O", 0.4067, 0.0726, 0.8438], ["O", 0.7029, 0.8825, 0.8012], ["Al", 0.2874, 0.5298, 0.8321], ["Al", 0.8203, 0.1166, 0.8301], ["Be", 0.9817, 0.4527, 0.8937], ["Al", 0.6119, 0.9623, 0.8813], ["Al", 0.9172, 0.6043, 0.7319], ["O", 0.1849, 0.8377, 0.8673], ["O", 0.5099, 0.0448, 0.958], ["O", 0.1749, 0.3517, 0.845], ["O", 0.7899, 0.0913, 0.9618], ["Al", 0.3269, 0.5043, 0.6748], ["N", 0.338, 0.7048, 0.8491], ["Al", 0.5925, 0.3873, 0.8795], ["Al", 0.287, 0.1749, 0.8889], ["Al", 0.5069, 0.5226, 0.7954], ["Al", 0.0056, 0.8182, 0.947], ["O", 0.9616, 0.0958, 0.9181], ["Al", 0.7345, 0.7556, 0.7395], ["N", 0.7951, 0.7921, 0.7007], ["Al", 0.2302, 0.9582, 0.8387], ["Al", 0.3963, 0.2282, 0.8252], ["O", 0.5137, 0.3705, 0.7065], ["Be", 0.1002, 0.7704, 0.8943], ["Al", 0.638, 0.0629, 0.7276], ["Be", 0.8964, 0.1684, 0.8969], ["O", 0.7909, 0.8448, 0.909], ["O", 0.4982, 0.6192, 0.9104], ["Al", 0.2937, 0.7486, 0.8139], ["Al", 0.1931, 0.6857, 0.9458], ["Al", 0.0982, 0.812, 0.7793], ["O", 0.6689, 0.5708, 0.8703], ["Al", 0.4095, 0.6225, 0.7346], ["O", 0.6465, 0.311, 0.6556], ["O", 0.6492, 0.81, 0.9593], ["O", 0.2715, 0.2881, 0.9152], ["O", 0.173, 0.6877, 0.9079], ["Al", 0.8633, 0.4928, 0.9442], ["O", 0.3426, 0.0432, 0.7066], ["O", 0.2077, 0.0964, 0.823], ["Al", 0.1184, 0.302, 0.7306], ["Al", 0.4904, 0.6587, 0.9454], ["O", 0.7827, 0.6299, 0.6546], ["O", 0.3908, 0.3534, 0.8034], ["O", 0.8661, 0.6483, 0.9597], ["Al", 0.3465, 0.0075, 0.6702], ["Al", 0.8534, 0.2714, 0.7727], ["O", 0.6499, 0.9882, 0.6942], ["O", 0.9561, 0.0832, 0.813], ["O", 0.1594, 0.3468, 0.6565], ["O", 0.448, 0.5063, 0.7558], ["O", 0.9956, 0.4466, 0.8602], ["O", 0.0294, 0.3395, 0.9032], ["O", 0.205, 0.5716, 0.8011], ["Al", 0.784, 0.6527, 0.8403], ["Al", 0.5057, 0.8295, 0.68], ["O", 0.0338, 0.5405, 0.9607], ["O", 0.6128, 0.7979, 0.6527], ["O", 0.6264, 0.8145, 0.8659], ["O", 0.2086, 0.9128, 0.7506], ["O", 0.9508, 0.9328, 0.9623], ["Al", 0.4075, 0.3445, 0.7399], ["O", 0.0164, 0.8276, 0.9093], ["O", 0.3385, 0.8178, 0.6935], ["Al", 0.5474, 0.8115, 0.8309], ["N", 0.1882, 0.851, 0.9585], ["O", 0.2651, 0.4477, 0.7117], ["O", 0.2771, 0.6724, 0.744], ["O", 0.504, 0.2727, 0.7535], ["O", 0.5059, 0.0164, 0.6542], ["Be", 0.0452, 0.3369, 0.8639], ["O", 0.7413, 0.3219, 0.9597], ["Al", 0.1216, 0.5431, 0.7666], ["O", 0.8856, 0.4932, 0.9079], ["O", 0.471, 0.4956, 0.9615], ["Al", 0.6452, 0.7022, 0.8893], ["Al", 0.0971, 0.1589, 0.8392], ["Al", 0.8793, 0.5679, 0.6754], ["Al", 0.5914, 0.1572, 0.8366], ["Al", 0.8518, 0.4054, 0.8375], ["O", 0.1336, 0.3173, 0.9618], ["O", 0.2085, 0.8589, 0.6519], ["N", 0.6376, 0.0238, 0.8436], ["O", 0.3629, 0.1869, 0.9612], ["O", 0.5826, 0.7658, 0.7487], ["O", 0.4879, 0.9451, 0.7455], ["N", 0.0293, 0.3612, 0.7545], ["O", 0.9827, 0.1682, 0.7063], ["Al", 0.3463, 0.0285, 0.9432], ["Al", 0.6471, 0.3411, 0.7265], ["O", 0.2936, 0.638, 0.6557], ["O", 0.3208, 0.0639, 0.9087], ["N", 0.0073, 0.6267, 0.7669], ["O", 0.9492, 0.8165, 0.7919], ["O", 0.4178, 0.2939, 0.8637], ["Al", 0.1081, 0.2663, 0.9263], ["Al", 0.8213, 0.957, 0.9406], ["Be", 0.965, 0.816, 0.6981], ["O", 0.481, 0.6684, 0.6968], ["O", 0.9313, 0.1677, 0.8625], ["O", 0.2049, 0.8414, 0.8092], ["O", 0.0581, 0.968, 0.708], ["Al", 0.5001, 0.3376, 0.669], ["Al", 0.9957, 0.1972, 0.6681], ["Al", 0.6705, 0.1542, 0.6719], ["O", 0.7451, 0.3466, 0.7603], ["O", 0.1126, 0.0761, 0.8735], ["Al", 0.3096, 0.7832, 0.8803], ["O", 0.6864, 0.3206, 0.859], ["O", 0.4567, 0.8922, 0.9005], ["O", 0.466, 0.6172, 0.8193], ["O", 0.5614, 0.365, 0.9169], ["Al", 0.6847, 0.1457, 0.9422], ["O", 0.8368, 0.1981, 0.655], ["Al", 0.168, 0.7059, 0.6739], ["Al", 0.9087, 0.9832, 0.7138], ["Al", 0.4238, 0.3455, 0.9378], ["O", 0.553, 0.2419, 0.808], ["Al", 0.9529, 0.9175, 0.8864], ["O", 0.867, 0.9317, 0.7516], ["Al", 0.8767, 0.9303, 0.7917], ["Al", 0.5949, 0.9043, 0.7731], ["N", 0.829, 0.2682, 0.8122], ["O", 0.797, 0.4719, 0.707], ["Al", 0.3192, 0.8545, 0.732], ["N", 0.023, 0.7055, 0.6986], ["O", 0.3627, 0.1692, 0.6545], ["O", 0.3403, 0.6721, 0.9596], ["O", 0.6484, 0.2019, 0.7076]]}, "definitions": "The barrier for holes is the channel's valence edge less the insulator's, and that for electrons is the insulator's conduction edge less the channel's. By our own rule, the glass's valence edge passes over one filled level for every 20 anions, which in oxides usually puts it 0.2 to 0.7 eV under the highest, and with nitrogen can put it further. Its conduction edge passes over up to as many empty levels that are spread over fewer than ten atoms.", "run_times": ["r²SCAN and HSE06 on the channel's crystal (4 atoms): 11 s on 16 vCPUs (Intel Xeon).", "melt, quench and vibrations of the glass with PET-MAD, 6 runs (124 atoms): 2,206 to 2,318 s each on 4 vCPUs (AMD EPYC).", "r²SCAN relaxation of the glass in the DFT code, 6 runs (124 atoms): 86 to 354 s each on 16 vCPUs (AMD EPYC, Intel Xeon).", "levels of the glass in the DFT code, once with HSE06 and twice with dielectric-dependent PBE0, 6 runs (124 atoms): 117 to 276 s each on 16 vCPUs (AMD EPYC, Intel Xeon).", "melt and quench of the insulator on the channel with PET-MAD, 10 runs (312 atoms): 999 to 1,919 s each on 16 vCPUs (AMD EPYC, Intel Xeon).", "r²SCAN relaxation of the stack in the DFT code, 10 runs (402 atoms): 303 to 909 s each on 16 vCPUs (AMD EPYC, Intel Xeon)."]}